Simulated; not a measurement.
{"formula": "SnP4O12", "space_group": "C2/c", "property": "elastic stiffness", "method": {"name": "r²SCAN, from the stresses under small strains with the atoms relaxed, at 0 K", "program": "dft", "known_error": "In our tests of r²SCAN on semiconductors and insulators without moments, the bulk modulus was typically 6% from the measured one (167 crystals), and the shear modulus 4%, mostly too high (57)."}, "notes": ["The values leave out spin–orbit coupling.", "The remaining notes are on the crystal's structure and ground state.", "The gap in r²SCAN is typically 20 to 30% too narrow, by our tests."], "caution": "Some of these results are doubtful; see the notes after them.", "structure": {"cell": {"a": 12.106, "b": 8.291, "c": 10.261, "beta": 121.09}, "sites": [["Sn", "4e", 0, 0.055, 0.25], ["P", "8f", 0.002, 0.2635, 0.9736], ["P", "8f", 0.206, 0.4884, 0.1841], ["O", "8f", 0.0229, 0.2315, 0.3999], ["O", "8f", 0.0277, 0.1214, 0.904], ["O", "8f", 0.1086, 0.3655, 0.657], ["O", "8f", 0.1225, 0.3794, 0.0336], ["O", "8f", 0.1914, 0.0582, 0.3416], ["O", "8f", 0.2412, 0.408, 0.3263]], "relaxed_in": "r²SCAN", "starting_structure": "a calculated one from the Alexandria database"}, "values": {"bulk_modulus_GPa": null, "shear_modulus_GPa": null, "young_modulus_GPa": null, "poisson_ratio": null, "elastically_stable": null, "elastic_constants_GPa": null, "density_g_per_cm3": 3.27}, "ground_state": {"method": "r²SCAN", "program": "dft", "energy_above_hull_meV_per_atom": 20, "magnetic_order": "none"}, "notes_on_the_results": {"notes": ["A strain of about 1% moves atoms by up to 0.18 Å, too far for the stresses to be taken as linear in it, so there are no reliable elastic constants. The crystal is very soft along that motion, or unstable. Atoms of the site O4, counting that element's sites in the structure's order, move furthest, one of them roughly along [1−11], under the strain ε₅ = −1.5%, ε₆ = +1.5% (x along a and y in the plane of a and b).", "A linear fit to the stresses all the same gives, in GPa, C₁₁ = 125, C₁₂ = 6.6, C₁₃ = 22.6, C₂₂ = 93.5, C₂₃ = 18.9, C₃₃ = 50.1, C₄₄ = 46.5, C₅₅ = 36.5, C₆₆ = 15.1, C₁₅ = 33.0, C₂₅ = −0.9, C₃₅ = 6.1, C₄₆ = 11.0 (atoms relaxed under strains of about 1%, x along a and y in the plane of a and b). Hill's mean of those gives a bulk modulus of 37.3 GPa and a shear modulus of 28.8 GPa. These numbers may be far off, and don't count as results.", "The remaining notes are on the crystal's structure and ground state.", "Only estimates put some other structures of this formula higher, so one may still be lower. They rest partly on a stored DFT result in the DFT code's r²SCAN+rVV10, shifted by a fit to the scale of the DFT code's r²SCAN, and partly on structures that a learned potential relaxed, and DFT didn't."]}, "run_times": {"this_property": ["r²SCAN relaxation in a fixed cell for the elastic constants, 8 runs (34 atoms, 48 k-points): from 27 s to 64 s (both of those: 8 steps) on 16 vCPUs, summing to 6.3 min."]}}